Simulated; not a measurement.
{"formula": "RbBaCoH6", "space_group": "F-43m", "property": "Bader charges", "method": {"name": "r²SCAN, with Bader's analysis of the density", "program": "our DFT code", "known_error": "In our tests on over 100 crystals, our DFT code's and VASP's mean charges of an element differed by 0.01 e in the median, and by about 0.3 e at most, in perchlorates, where our DFT code's match a calculation with all the electrons."}, "notes": ["A Bader charge is not an oxidation state: in a salt it's usually smaller, and in an alloy it also counts how the atoms share the space.", "Our own script averages the atoms' charges, and gives any maximum of the density on a bond between two like atoms of a non-metal or metalloid to those atoms.", "The remaining notes are on the crystal's structure and ground state.", "The gap in r²SCAN is typically 20 to 30% too narrow, by our tests."], "structure": {"cell": {"a": 7.959}, "sites": [["Rb", "4a", 0, 0, 0], ["Ba", "4b", 0.5, 0.5, 0.5], ["Co", "4c", 0.25, 0.25, 0.25], ["H", "24g", 0.0549, 0.25, 0.25]], "relaxed_in": "r²SCAN", "starting_structure": "a calculated one, made by putting other elements into a structure from the Materials Project or the Crystallography Open Database and relaxing it with the learned potential PET-OMat"}, "values": {"mean_charges_e": {"Rb": 0.78, "Ba": 1.52, "Co": 0.45, "H": -0.46}, "mean_basin_volumes_Å3": {"Rb": 24.8, "Ba": 28.1, "Co": 11.1, "H": 10.2}}, "ground_state": {"method": "r²SCAN", "program": "our DFT code", "energy_above_hull_meV_per_atom": 0, "magnetic_order": "none"}, "run_times": {"this_property": ["Our DFT code, r²SCAN single point with Bader charges (9 atoms, 7×7×7 k-mesh): 9 s on 4 vCPUs (Intel Xeon)."]}}